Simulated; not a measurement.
{"formula": "Ba0.5Ca0.5WO4", "space_group": "C2/c", "property": "random alloy", "of": {"alloy": "Ba1-xCaxWO4", "x": 0.5}, "method": {"name": "r²SCAN on a special quasirandom cell of 120 atoms, at 0 K and without the entropy of mixing; the gap is HSE06's without spin–orbit coupling, self-consistent on one k-point, plus what a dense mesh adds in the end members, and with degenerate band edges averaged", "program": "The DFT code, and icet 4.0 for the arrangement", "known_error": "In our tests on 35 oxides of early transition metals to which it gave over 4 eV, HSE06's gap was always wider than the measured one, mostly an edge of absorption, by 1.0 eV on average; in 15 alloys, mostly of tetrahedral semiconductors, its bowing was 0.2 eV off on average."}, "notes": ["A point with no name holds a band edge of an end member, and in the alloy may lie on a valley's slope.", "The gap with spin–orbit coupling is HSE06's, less the 0.05 eV that the coupling takes from the end members' gaps in r²SCAN, in proportion.", "In our tests two codes' mixing energies differed by up to 1.3 meV per atom, which here would be 0.03 eV in the interaction parameter.", "The distances are means over each shared site's 8 nearest atoms.", "The formation energy is relative to bcc Ba, fcc Ca, bcc W and O₂ molecules.", "Coordinates of k are in the reciprocal axes of the conventional cell."], "structure": {"cell": {"a": 7.678, "b": 12.065, "c": 5.424, "beta": 134.7}, "sites": [[{"Ba": 0.5, "Ca": 0.5}, "4e", 0, 0.1246, 0.25], ["W", "4e", 0, 0.6255, 0.25], ["O", "8f", 0.1395, 0.2928, 0.6541], ["O", "8f", 0.2342, 0.4561, 0.123]], "relaxed_in": "r²SCAN", "starting_structure": "one between the relaxed BaWO4 and CaWO4, both begun in the structure of BaWO4, which is a calculated one from the Materials Project"}, "values": {"band_gap_eV": 6.02, "band_gap_with_spin_orbit_eV": 5.97, "gap_type": "direct", "valence_top_at": "Γ", "conduction_bottom_at": "Γ", "gaps_to_the_conduction_edge_at_other_points_eV": {"zone-boundary point k = (0, 0, 1)": 6.11, "near k = (0.4, 0.37, 1)": 6.19, "near k = (0.3, 0.06, 1)": 6.27}, "bowing_at_this_x_eV": 0.09, "end_members_gaps_in_this_structure_eV": {"BaWO4": 6.34, "CaWO4": 5.71}, "mixing_energy_meV_per_atom": 25.7, "interaction_parameter_eV_per_shared_site": 0.616, "formation_energy_eV_per_atom": -2.85, "density_g_per_cm3": 6.26, "volume_Å3_per_atom": 14.88, "volume_above_vegards_law_percent": 0.4, "mean_nearest_neighbour_distances_Å": {"Ba–O": 2.71, "Ca–O": 2.53}}, "ground_state": {"method": "r²SCAN", "program": "dft", "energy_above_hull_meV_per_atom": 26}, "notes_on_the_results": {"notes": ["The structure is the supercell's average, in BaWO4's symmetry, and the atoms lie up to 0.33 Å from its sites. A learned potential took the relaxation's first steps, and DFT finished it."]}, "run_times": {"this_property": ["r²SCAN single point, 3 runs (12 atoms): from 7 s (32 k-points) to 8 s (45 k-points, spin-polarised) on 4 vCPUs (AMD EPYC), summing to 23 s.", "r²SCAN relaxation, 2 runs (12 atoms): 11 s (32 k-points, 5 steps) and 13 s (45 k-points, 7 steps) on 4 vCPUs (AMD EPYC).", "r²SCAN relaxation (12 atoms, 180 k-points, 2 steps): 6 s on 16 vCPUs (AMD EPYC).", "r²SCAN single point with band energies (12 atoms, 45 k-points, bands at 85 k-points): 4 s on 16 vCPUs (AMD EPYC).", "r²SCAN single point with band energies (12 atoms, 45 k-points, bands at 10 k-points): 8 s on 4 vCPUs (AMD EPYC).", "r²SCAN+SOC single point with band energies (12 atoms, 32 k-points, bands at 10 k-points): 6 s on 16 vCPUs (AMD EPYC).", "The learned potential PET-MAD, first guess at the structure, which DFT may not use (12 atoms): 16 s on 4 vCPUs (AMD EPYC).", "r²SCAN single point, 4 runs (12 atoms): from 11 s (80 k-points) to 24 s (60 k-points, spin-polarised) on 4 vCPUs (Intel Xeon), summing to 68 s.", "r²SCAN relaxation, 2 runs (12 atoms, 6 steps): 21 s (32 k-points) and 31 s (60 k-points) on 4 vCPUs (Intel Xeon).", "r²SCAN relaxation, 2 runs: 12 s (12 atoms, 245 k-points, 2 steps) and 1.9 min (120 atoms, 2×2×2 k-mesh, 5 steps) on 16 vCPUs (Intel Xeon).", "r²SCAN single point with band energies, 2 runs: 6 s (12 atoms, 60 k-points, bands at 123 k-points) and 55 s (120 atoms, 1 k-point, bands at 10 k-points) on 16 vCPUs.", "r²SCAN single point with band energies, 3 runs (12 atoms): from 9 s (10 k-points, bands at 6 k-points) to 18 s (60 k-points, bands at 19 k-points) on 4 vCPUs (Intel Xeon), summing to 37 s.", "The learned potential PET-MAD, relaxations of the shaken end members, with the choice of their supercell (120 atoms): 41 s on 4 vCPUs (Intel Xeon).", "HSE06 single point with band energies, 4 runs (12 atoms, bands at 6 k-points): from 10 s (10 k-points) to 23 s (32 k-points) on 16 vCPUs, summing to 65 s.", "icet and the learned potential PET-MAD, search for a special quasirandom structure, and its relaxation to start DFT from (120 atoms): 1.7 min on 4 vCPUs (AMD EPYC).", "r²SCAN+SOC single point with band energies, 2 runs (12 atoms, 10 k-points, bands at 6 k-points): 26 to 32 s each on 4 vCPUs (Intel Xeon).", "HSE06 single point with unfolded bands (120 atoms, 1 k-point, bands at 6 k-points): 90 min on 16 vCPUs (Intel Xeon).", "Together these used 26 vCPU-hours.", "Of these, the runs added for a random alloy's supercell (methods run: r²SCAN, a learned potential, HSE06, r²SCAN+SOC) used 26 vCPU-hours.", "A calculation may also rest on runs that weren't added for it.", "Its runs, timed or not, include those on its pure end members."]}}